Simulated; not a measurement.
{"formula": "Li2S5O16", "space_group": "C2/c", "property": "orbital make-up of the electronic states", "method": {"name": "r²SCAN, with Löwdin's projections of the states", "program": "our DFT code", "known_error": "In our tests on 61 crystals, our DFT code and VASP agreed within 0.05 eV on a centre and 1 point on a share nine times in ten, but another choice of orbitals often changes a share by 10 to 60% of itself, and typically moves a centre by 0.1 eV, or by 0.3 for an early metal's d and 0.7 for a metal's p."}, "notes": ["Our DFT code projects the states on free atoms' orbitals, made orthogonal by Löwdin's method, and our own script averages over energy, so counts and shares are approximate.", "A shell's centre is the mean energy of the middle 80% of its filled states, over all its element's atoms, and its marks are the means around their 10% and 90% points. Its count includes its share of the bonds, so a formally empty shell has one too.", "Energies are from the valence-band top, and states are counted down to −12 eV. A shell may have gaps between its marks, so its centre is a mean and needn't be a level. Weight in a distant band can pull a mark far out, and the centre too.", "The shares of the highest filled and the lowest empty state are means over any states that are degenerate with them. Those within 0.3 eV can differ, since a flatter band nearby can outweigh that state.", "The remaining notes are on the crystal's structure and ground state.", "The gap in r²SCAN is typically 20 to 30% too narrow, by our tests."], "caution": "Some of these results are doubtful; see the notes after them.", "structure": {"cell": {"a": 18.689, "b": 6.672, "c": 10.008, "beta": 106.39}, "sites": [["Li", "4a", 0, 0, 0], ["Li", "4c", 0.25, 0.25, 0], ["S", "4e", 0, 0.6349, 0.25], ["S", "8f", 0.122, 0.3763, 0.3917], ["S", "8f", 0.1595, 0.0538, 0.2228], ["O", "8f", 0.0171, 0.2647, 0.8798], ["O", "8f", 0.0665, 0.4868, 0.2479], ["O", "8f", 0.0769, 0.2344, 0.4359], ["O", "8f", 0.0814, 0.0733, 0.1545], ["O", "8f", 0.1592, 0.4694, 0.9828], ["O", "8f", 0.1768, 0.284, 0.3226], ["O", "8f", 0.1796, 0.0942, 0.8303], ["O", "8f", 0.2099, 0.0872, 0.1412]], "relaxed_in": "r²SCAN", "starting_structure": "a calculated one from the Materials Cloud three-dimensional crystals database, as copied in the data set Massive Atomic Diversity"}, "values": {"filled_shells": {"S 3p": {"electrons_per_atom": 1.3, "centre_eV": -6.41, "lower_mark_eV": -10.4, "upper_mark_eV": -3.2}, "O 2p": {"electrons_per_atom": 4.7, "centre_eV": -3.14, "lower_mark_eV": -7.1, "upper_mark_eV": -0.8}}, "shares_within_0.3_eV_of_the_valence_band_top_percent": {"O 2p": 99, "the rest": 1}, "shares_within_0.3_eV_of_the_conduction_band_bottom_percent": {"O 2p": 27, "S 3p": 9, "the rest": 63}, "shares_of_the_highest_filled_state_percent": {"O 2p": 99, "the rest": 1}, "shares_of_the_lowest_empty_state_percent": {"O 2p": 23, "S 3p": 7, "the rest": 71}}, "ground_state": {"method": "r²SCAN", "program": "our DFT code", "energy_above_hull_meV_per_atom": 0, "magnetic_order": "none"}, "notes_on_the_results": {"notes": ["What a shell has below the lowest energy that is counted, as in the 2s bands of N, O and F, is left out, so its count can be short. That limit may run through a band here, so the marks and centres of S 3p may depend on it.", "The rest of the states lies in shells that aren't named, such as most elements' outer s, or in no orbital, as between the atoms. At the conduction-band bottom it is so large that the named shells are a poor description. Most metals' empty p shells aren't projected on, so their neighbours' counts and shares take in part of that weight."]}, "run_times": {"this_property": ["Our DFT code, r²SCAN single point with density of states (46 atoms, 48 k-points, 486-point k-mesh for the density of states): 2.2 min on 16 vCPUs (AMD EPYC)."]}}